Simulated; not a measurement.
{"formula": "In3AlAs4", "space_group": "P-43m", "property": "a dopant's or impurity's charge states, levels and formation energy", "of": {"defect": "Ir on In's site"}, "series": ["Guests on In's site in In3AlAs4 (P-43m)", "Ir on In's site in different crystals"], "results": {"r²SCAN+rVV10": {"method": {"name": "r²SCAN+rVV10 supercell at one k-point, searched from several starting structures in PBEsol, corrected for its size, and set against HSE06's band edges, with the energies of the states that are stable or nearly so from a larger supercell of 96 atoms at four k-points", "program": "VASP 6.6.1 for the supercells and the alignment of the band edges, and our DFT code for the host's permittivities, gap in HSE06 and competing phases, with our own scripts for the search, the relaxations and the size correction", "known_error": "As it's run here, against 33 measured levels of 4d and 5d metals on a site (21 in Si or Ge), this method was 0.18 eV off on average, or 14% of the gap (35% at worst), and mostly too high, where guessing mid-gap is 26% off. Any that it didn't find in the gap (5) count as at its edge. That passed our mark. The tests of the method as it's run here weren't blind: the calculation, and our rules for which values count, were refined after results on those cases had been seen, though nothing was fitted to them. Formation energies were checked only for 8 interstitial 3d metals in Si, and were 0.43 eV (16%) from measured ones on average, and mostly too low.", "formation_energies": "They are VASP's, all raised by 0.07 eV, which is our DFT code's difference from it on single points at a charge of +1, each with its own elements. That is because VASP's PAW files here are lighter."}, "values": {"host_band_gap_in_HSE06_eV": 1.04, "stable_charges": [2, 1, 0, -1], "transition_levels": [{"charges": "+2/+1", "above_valence_band_eV": 0.23, "below_conduction_band_eV": 0.8}, {"charges": "+1/0", "above_valence_band_eV": 0.54, "below_conduction_band_eV": 0.49}, {"charges": "0/-1", "above_valence_band_eV": 1.0, "below_conduction_band_eV": 0.04}], "formation_energy_with_fermi_level_at_valence_band_top_eV": {"+3": 3.06, "+2": 2.3, "+1": 2.53, "0": 3.08, "-1": 4.07, "-2": 5.58}, "formation_energy_with_fermi_level_in_mid_gap_eV": 3.05, "growth_for_these_energies": {"favours_the_defect": "most", "chemical_potentials_from_elements_at_0_K_eV": {"Ir": -1.1, "In": -0.44}, "in_equilibrium_with": ["the phases into which the crystal would decompose, in its place", "solid InAs from the Materials Project", "solid IrAs₂ from the Materials Project", "solid AlAs from the Materials Project", "solid IrAl from the Materials Project"]}, "unpaired_electrons": {"+2": 0, "+1": 1, "0": null, "-1": null}, "capture_of_a_carrier": {"check_of_the_relaxation_energy": {"method": "r²SCAN+rVV10 in VASP, on its own structures, corrected for each cell's size", "in_the_first_supercell_at_one_k_point_eV": 0.17, "in_96_atoms_with_four_k_points_eV": 0.13}, "charge_before": 0, "captures": "hole", "zero_phonon_line_eV": 0.54, "relaxation_energy_eV": 0.17, "mean_phonon_energy_meV": 21, "huang_rhys_factor": 7.9, "classical_barrier_to_nonradiative_capture_eV": 0.21, "emission_peak_if_radiative_eV": 0.37, "emission_width_at_300_K_eV": 0.23}}, "bader_charges": {"method": "Bader's partition of r²SCAN+rVV10's density in our DFT code, on VASP's structures and spins, in units of e. They are usually much smaller than formal charges.", "by_the_cell's_charge": {"+2": {"guest": -0.2, "atom_that_it_replaces": 0.84, "nearest_neighbours": [{"element": "As", "count": 4, "mean_charge": -0.69, "in_the_perfect_crystal": -1.15}]}, "+1": {"guest": -0.2, "atom_that_it_replaces": 0.84, "nearest_neighbours": [{"element": "As", "count": 4, "mean_charge": -0.77, "in_the_perfect_crystal": -1.15}]}, "0": {"guest": -0.19, "atom_that_it_replaces": 0.84, "nearest_neighbours": [{"element": "As", "count": 4, "mean_charge": -0.85, "in_the_perfect_crystal": -1.15}]}, "−1": {"guest": -0.27, "atom_that_it_replaces": 0.84, "nearest_neighbours": [{"element": "As", "count": 4, "mean_charge": -0.89, "in_the_perfect_crystal": -1.15}]}}}, "second_code": {"method": "Our DFT code repeated the stable states in r²SCAN+rVV10 as single points on VASP's structures and spins, with its own PAW files and its own energies of the elements. It then searched each for a lower electronic state, with the spin free and the atoms held. The structures, the band edges, any change in a larger supercell and any hydrogen-like estimate are taken from the first calculation, so those aren't checked.", "levels_above_valence_band": {"(+2/+1)": {"VASP_eV": 0.23, "dft_eV": 0.24, "difference_as_percent_of_the_gap": 0.8}, "(+1/0)": {"VASP_eV": 0.54, "dft_eV": 0.55, "difference_as_percent_of_the_gap": 0.5}, "(0/−1)": {"VASP_eV": 1.0, "dft_eV": 1.0, "difference_as_percent_of_the_gap": 0.5}}, "formation_energy_from_the_elements_in_mid_gap": {"VASP_eV": 2.32, "dft_eV": 2.39, "difference_as_percent": 3.0}, "search_by_charge": {"+2": "It found no state more than 0.05 eV lower.", "+1": "It found no state more than 0.05 eV lower.", "0": "It found no state more than 0.05 eV lower.", "−1": "It found no state more than 0.05 eV lower."}}, "g0w0": {"method": "Our DFT code ran G₀W₀ from r²SCAN, without spin–orbit coupling, on the host's own cell, with a k-mesh of 3×3×3, and on the defect's closed shells, with the supercell's 48 sites and one k-point. A closed shell's quasiparticle gives the level with the atoms held, and our own code corrects that for the cell's size, taking its charge as a point. VASP's energy of the relaxation that follows is added where an electron leaves, and subtracted where one arrives. A level that takes several electrons at once is the mean of its steps. These levels weren't converged in the cell's size or checked against measurements, and a d or f level can depend strongly on the functional from which G₀W₀ starts.", "host's_gap_eV": 1.07, "levels": {"(+2/+1)": {"r²SCAN+rVV10's_level_as_percent_of_HSE06's_gap": 23, "G₀W₀'s_level_above_its_valence_band_eV": 0.26, "as_percent_of_its_gap": 24, "steps": [{"from_charge": 2, "to_charge": 1, "G₀W₀'s_level_with_the_atoms_held_eV": 0.3, "r²SCAN+rVV10's_relaxation_energy_eV": 0.14, "change_in_a_larger_supercell_eV": 0.09}]}}}}, "HSE06": {"method": {"name": "HSE06 supercell at one k-point, with the atoms relaxed from where r²SCAN+rVV10 left them after a search in PBEsol, and corrected for its size, with r²SCAN+rVV10's changes of energy in a larger supercell of 96 atoms at four k-points", "program": "Our DFT code, after the semilocal runs in VASP 6.6.1, with our own scripts for the search, the relaxations and the size correction", "known_error": "As it's run here, against 33 measured levels of 4d and 5d metals on a site (21 in Si or Ge), this method was 0.12 eV off on average, or 10% of the gap (32% at worst), and mostly too high, where guessing mid-gap is 26% off. Any that it didn't find in the gap (6) count as at its edge. That passed our mark. The tests of the method as it's run here weren't blind: the calculation, and our rules for which values count, were refined after results on those cases had been seen, though nothing was fitted to them."}, "values": {"host_band_gap_eV": 1.04, "stable_charges": [2, 1, 0, -1], "transition_levels": [{"charges": "+2/+1", "above_valence_band_eV": 0.16, "below_conduction_band_eV": 0.88}, {"charges": "+1/0", "above_valence_band_eV": 0.48, "below_conduction_band_eV": 0.56}, {"charges": "0/-1", "above_valence_band_eV": 0.95, "below_conduction_band_eV": 0.08}], "capture_of_a_carrier": {"check_of_the_relaxation_energy": {"method": "r²SCAN+rVV10 in VASP, on its own structures, corrected for each cell's size", "in_the_first_supercell_at_one_k_point_eV": 0.18, "in_96_atoms_with_four_k_points_eV": 0.15}, "charge_before": 1, "captures": "electron", "zero_phonon_line_eV": 0.56, "relaxation_energy_eV": 0.19, "mean_phonon_energy_meV": 22, "huang_rhys_factor": 8.7, "classical_barrier_to_nonradiative_capture_eV": 0.17, "emission_peak_if_radiative_eV": 0.36, "emission_width_at_300_K_eV": 0.24}}}, "DD-RSH-CAM": {"method": {"name": "DD-RSH-CAM supercell at one k-point, with the atoms relaxed from where r²SCAN+rVV10 left them after a search in PBEsol, and corrected for its size, with r²SCAN+rVV10's changes of energy in a larger supercell of 96 atoms at four k-points", "program": "Our DFT code, after the semilocal runs in VASP 6.6.1, with our own scripts for the search, the relaxations and the size correction", "known_error": "As it's run here, against 31 measured levels of 4d and 5d metals on a site (21 in Si or Ge), this method was 0.17 eV off on average, or 13% of the gap (32% at worst), and mostly too high, where guessing mid-gap is 25% off. Any that it didn't find in the gap (6) count as at its edge. That passed our mark. It gave no value for 2 more. The tests of the method as it's run here weren't blind: the calculation, and our rules for which values count, were refined after results on those cases had been seen, though nothing was fitted to them."}, "values": {"host_band_gap_eV": 1.15, "stable_charges": [2, 1, 0, -1], "transition_levels": [{"charges": "+2/+1", "above_valence_band_eV": 0.18, "below_conduction_band_eV": 0.98}, {"charges": "+1/0", "above_valence_band_eV": 0.47, "below_conduction_band_eV": 0.68}, {"charges": "0/-1", "above_valence_band_eV": 0.97, "below_conduction_band_eV": 0.19}], "capture_of_a_carrier": {"check_of_the_relaxation_energy": {"method": "r²SCAN+rVV10 in VASP, on its own structures, corrected for each cell's size", "in_the_first_supercell_at_one_k_point_eV": 0.18, "in_96_atoms_with_four_k_points_eV": 0.15}, "charge_before": 1, "captures": "electron", "zero_phonon_line_eV": 0.68, "relaxation_energy_eV": 0.21, "mean_phonon_energy_meV": 22, "huang_rhys_factor": 9.4, "classical_barrier_to_nonradiative_capture_eV": 0.26, "emission_peak_if_radiative_eV": 0.47, "emission_width_at_300_K_eV": 0.25}}}}, "formation_energy_from_the_elements_in_mid_gap": {"about": "The guest comes from its element at 0 K, and any atom that it replaces returns to its own, so no compound limits their chemical potentials. The Fermi level is in the middle of HSE06's gap, and each method has its own lowest charge there. The elements have r²SCAN's structures and magnetic orders in each method, but for weak moments and moves worth under 0.05 eV, and any change that r²SCAN found in a larger supercell is added in each. Unless it's noted otherwise, the r²SCAN and rev-vdW-DF2 values are VASP's, shifted by our DFT code's difference from it on single points in r²SCAN. The HSE06 value comes from the same code and supercells as its levels, with no dispersion forces. The rev-vdW-DF2 value comes from single points in VASP on r²SCAN's structures and spins, at each charge within 0.5 eV of the lowest in r²SCAN. HSE06's and rev-vdW-DF2's formation energies haven't been checked against measurements. The charge in mid-gap is +1 in r²SCAN+rVV10, 0 in HSE06, +1 in rev-vdW-DF2. HSE06's value rests on elemental Ir, and a hybrid is poorly suited to a metal with partly filled d bands.", "r²SCAN+rVV10": {"program": "VASP, shifted towards our DFT code", "charge": 1, "energy_eV": 2.39}, "HSE06": {"program": "our DFT code", "charge": 0, "energy_eV": 2.08, "by_charge_with_fermi_level_at_valence_band_top_eV": {"+2": 1.45, "+1": 1.6, "0": 2.08, "−1": 3.04}}, "rev-vdW-DF2": {"program": "VASP, shifted towards our DFT code", "charge": 1, "energy_eV": 1.93}, "agreement": {"on_the_sign": "they agree", "spread_eV": 0.46, "spread_as_percent_of_the_mean_size": 22}}, "explaining_quantities": {"about": "These are for the first supercell, and the charges that came out stable, except those whose energy is only an estimate. Each functional relaxes from the last one's structure, and stops once it's predicted to gain under 8 meV more (16 in r²SCAN, after its first step), so distances may be a few hundredths of an Å off its own minimum, or still the last one's. One k-point can split bonds that should be equal, by as much as 6% for a soft centre in a narrow gap, and so a splitting of that size doesn't show a real distortion. A guest's move off its site may be false too. Orbitals are Kohn–Sham ones at the supercell's one k-point, which misses the band edges, and count from that functional's own valence-band top with no correction for the cell's charge, so they aren't transition levels. The nearest atoms needn't all be bonded.", "host_band_edges_on_r²SCAN+rVV10's_structure_with_the_mean_potentials_aligned": {"r²SCAN+rVV10": {"valence_band_top_eV": 0.0, "conduction_band_bottom_eV": 0.74}, "HSE06": {"valence_band_top_eV": -0.17, "conduction_band_bottom_eV": 0.87}}, "host_static_permittivity_in_r²SCAN_principal_values": [13.6, 13.6, 13.6], "r²SCAN+rVV10": {"moments_and_shares": "within VASP's atomic spheres", "nearest_atoms_of_the_replaced_atom_Å": {"As": [2.62, 2.62, 2.62, 2.63]}, "by_charge": {"+2": {"nearest_atoms_Å": {"As": [2.38, 2.38, 2.39]}, "guest_off_its_site_Å": 0.02, "largest_move_of_a_host_atom_Å": 0.25, "the_cell's_moment_μB": 0, "highest_filled_orbital": {"eV": -0.4, "percent_on_the_guest": 19}, "lowest_empty_orbital": {"eV": 0.36, "percent_on_the_guest": 43}}, "+1": {"guest_off_its_site_Å": 0.03, "largest_move_of_a_host_atom_Å": 0.26, "the_cell's_moment_μB": 1, "moment_on_the_guest_μB": 0.41, "highest_filled_orbital": {"eV": 0.16, "percent_on_the_guest": 40}, "lowest_empty_orbital": {"eV": 0.57, "percent_on_the_guest": 45}}, "0": {"is_settled": false, "nearest_atoms_Å": {"As": [2.42, 2.42, 2.43, 2.43]}, "guest_off_its_site_Å": 0.01, "largest_move_of_a_host_atom_Å": 0.24, "the_cell's_moment_μB": 2, "moment_on_the_guest_μB": 0.87, "highest_filled_orbital": {"eV": 0.32, "percent_on_the_guest": 43}, "lowest_empty_orbital": {"eV": 0.84, "percent_on_the_guest": 41}}, "-1": {"is_settled": false, "nearest_atoms_Å": {"As": [2.42, 2.44]}, "guest_off_its_site_Å": 0.22, "largest_move_of_a_host_atom_Å": 0.34, "the_cell's_moment_μB": 1, "moment_on_the_guest_μB": 0.49, "highest_filled_orbital": {"eV": 0.62, "percent_on_the_guest": 49}, "lowest_empty_orbital": {"eV": 1.13, "percent_on_the_guest": 41}}}}, "HSE06": {"moments_and_shares": "Hirshfeld's and Voronoi's, in our DFT code", "nearest_atoms_of_the_replaced_atom_Å": {"As": [2.62, 2.62, 2.62, 2.63]}, "by_charge": {"+2": {"no_atom_moved_in_this_functional": true, "nearest_atoms_Å": {"As": [2.38, 2.38, 2.39]}, "guest_off_its_site_Å": 0.02, "largest_move_of_a_host_atom_Å": 0.25, "the_cell's_moment_μB": 0, "highest_filled_orbital": {"eV": -0.49, "percent_on_the_guest": 8}, "lowest_empty_orbital": {"eV": 0.67, "percent_on_the_guest": 29}}, "+1": {"no_atom_moved_in_this_functional": true, "guest_off_its_site_Å": 0.03, "largest_move_of_a_host_atom_Å": 0.26, "the_cell's_moment_μB": 1, "moment_on_the_guest_μB": 0.46, "highest_filled_orbital": {"eV": 0.04, "percent_on_the_guest": 23}, "lowest_empty_orbital": {"eV": 0.91, "percent_on_the_guest": 30}}, "0": {"no_atom_moved_in_this_functional": true, "nearest_atoms_Å": {"As": [2.42, 2.42, 2.43, 2.43]}, "guest_off_its_site_Å": 0.01, "largest_move_of_a_host_atom_Å": 0.24, "the_cell's_moment_μB": 2, "moment_on_the_guest_μB": 0.98, "highest_filled_orbital": {"eV": 0.21, "percent_on_the_guest": 25}, "lowest_empty_orbital": {"eV": 1.2, "percent_on_the_guest": 29}}, "-1": {"no_atom_moved_in_this_functional": true, "nearest_atoms_Å": {"As": [2.42, 2.44]}, "guest_off_its_site_Å": 0.22, "largest_move_of_a_host_atom_Å": 0.34, "the_cell's_moment_μB": 1, "moment_on_the_guest_μB": 0.55, "highest_filled_orbital": {"eV": 0.54, "percent_on_the_guest": 30}, "lowest_empty_orbital": {"eV": 1.54, "percent_on_the_guest": 28}}}}, "DD-RSH-CAM": {"moments_and_shares": "Hirshfeld's and Voronoi's, in our DFT code", "nearest_atoms_of_the_replaced_atom_Å": {"As": [2.62, 2.62, 2.62, 2.63]}, "by_charge": {"+2": {"nearest_atoms_Å": {"As": [2.37, 2.37, 2.38, 2.38]}, "guest_off_its_site_Å": 0.02, "largest_move_of_a_host_atom_Å": 0.27, "the_cell's_moment_μB": 0, "highest_filled_orbital": {"eV": -0.5, "percent_on_the_guest": 6}, "lowest_empty_orbital": {"eV": 0.76, "percent_on_the_guest": 27}}, "+1": {"nearest_atoms_Å": {"As": [2.39, 2.39]}, "guest_off_its_site_Å": 0.04, "largest_move_of_a_host_atom_Å": 0.28, "the_cell's_moment_μB": 1, "moment_on_the_guest_μB": 0.48, "highest_filled_orbital": {"eV": 0.0, "percent_on_the_guest": 20}, "lowest_empty_orbital": {"eV": 0.98, "percent_on_the_guest": 29}}, "0": {"no_atom_moved_in_this_functional": true, "nearest_atoms_Å": {"As": [2.42, 2.42, 2.43, 2.43]}, "guest_off_its_site_Å": 0.01, "largest_move_of_a_host_atom_Å": 0.24, "the_cell's_moment_μB": 2, "moment_on_the_guest_μB": 1.05, "highest_filled_orbital": {"eV": 0.16, "percent_on_the_guest": 22}, "lowest_empty_orbital": {"eV": 1.24, "percent_on_the_guest": 27}}, "-1": {"nearest_atoms_Å": {"As": [2.43, 2.44]}, "guest_off_its_site_Å": 0.25, "largest_move_of_a_host_atom_Å": 0.37, "the_cell's_moment_μB": 1, "moment_on_the_guest_μB": 0.59, "highest_filled_orbital": {"eV": 0.47, "percent_on_the_guest": 27}, "lowest_empty_orbital": {"eV": 1.6, "percent_on_the_guest": 27}}}}}, "structure": {"host": {"relaxed_in": "r²SCAN+rVV10", "relaxed_by": "our DFT code", "cell": {"a": 5.973}, "sites": [["In", "3c", 0, 0.5, 0.5], ["Al", "1a", 0, 0, 0], ["As", "4e", 0.2392, 0.2392, 0.2392]], "starting_structure": "an ordered model of a disordered alloy, made by putting other elements into a structure from the Materials Project or the Crystallography Open Database and relaxing it with the learned potential PET-OMat"}, "defect_in_r²SCAN+rVV10": {"supercell_vectors_Å": [[-5.973, -5.973, 5.973], [-5.973, 5.973, 5.973], [-5.973, 0.0, -11.945]], "the_16_nearest_atoms_from_the_guest_by_charge_Å": {"+2": [["As", 1.3, 1.4, 1.42], ["As", -1.29, 1.4, -1.43], ["As", 1.31, -1.41, -1.42], ["As", -1.31, -1.42, 1.42], ["Al", 0.08, -2.96, 2.95], ["Al", -0.07, -2.95, -2.96], ["Al", -0.06, 2.96, 2.96], ["In", -2.96, -2.97, -0.06], ["In", 2.97, -2.96, 0.05], ["In", -2.98, 2.95, 0.04], ["Al", 0.07, 2.96, -2.98], ["In", 3.0, 2.95, -0.05], ["In", -2.97, 0.04, 2.99], ["In", 3.0, -0.06, 2.96], ["In", -2.99, -0.06, -2.98], ["In", 2.98, 0.04, -3.0]], "+1": [["As", 1.22, 1.43, 1.5], ["As", -1.28, 1.4, -1.47], ["As", 1.27, -1.37, -1.52], ["As", -1.34, -1.34, 1.49], ["In", 2.87, -2.88, 0.03], ["In", -2.93, -2.88, -0.04], ["In", 2.9, 2.93, -0.01], ["In", -2.95, 2.93, 0.0], ["Al", 0.0, -2.91, 2.99], ["In", 2.94, -0.01, 2.99], ["Al", -0.06, -2.93, -3.01], ["Al", 0.03, 2.97, -2.99], ["In", -2.99, -0.01, -3.0], ["Al", -0.09, 2.99, 3.01], ["In", 2.96, 0.05, -3.04], ["In", -3.01, 0.05, 3.03]], "0, not settled": [["As", 1.22, 1.48, 1.47], ["As", -1.21, 1.48, -1.48], ["As", 1.25, -1.46, -1.47], ["As", -1.25, -1.47, 1.48], ["In", -2.89, -2.94, -0.01], ["In", 2.9, -2.94, 0.01], ["In", -2.9, 2.94, -0.02], ["In", -2.9, 0.01, -2.95], ["In", 2.91, 0.01, 2.94], ["In", 2.92, 2.94, 0.02], ["In", -2.9, 0.0, 2.97], ["In", 2.91, 0.0, -2.97], ["Al", 0.01, -2.99, -3.01], ["Al", 0.0, -2.99, 3.01], ["Al", -0.05, 3.0, 3.0], ["Al", 0.06, 3.01, -3.0]], "-1, not settled": [["As", 0.95, 1.56, 1.57], ["As", 0.99, -1.54, -1.57], ["As", -1.37, 1.42, -1.42], ["As", -1.4, -1.41, 1.41], ["In", 2.63, -2.94, -0.02], ["In", 2.65, 2.94, 0.06], ["In", 2.65, 0.04, 2.95], ["In", 2.65, -0.02, -2.97], ["Al", -0.17, 2.98, -2.97], ["Al", -0.27, -2.97, 2.99], ["In", -3.08, 2.9, -0.03], ["In", -3.07, 0.02, -2.91], ["In", -3.07, -2.92, 0.01], ["In", -3.07, -0.04, 2.94], ["Al", -0.2, -3.06, -3.08], ["Al", -0.27, 3.06, 3.07]]}}}, "notes": {"on all the methods": ["Charges from +4 to −4 were calculated, in a supercell of 48 atoms whose images lie 10.3 Å apart. There, at one mean-value k-point, away from Γ, VASP relaxed 56 defect structures with PBEsol, and then, with r²SCAN+rVV10, the best at each charge that the defect held. A relaxation stops, often at its first step in the second functional, once it is predicted to gain under 4 meV more in the first or 8 meV in the second (16 after its first step), and that gain is counted. One that runs out of steps may have up to 50 meV left. The size correction (after Kumagai and Oba) uses a static permittivity of 13.6. Of the structures in PBEsol, 20 began from random distortions, at charges of +2, +1, 0, −1 and −2. Where PBEsol left other forms near the best there, the lowest few were relaxed in r²SCAN+rVV10 too. That stage found no clearly lower state that is counted.", "An electron that might trap itself beside it wasn't sought.", "Only the nearest neighbours are listed, so longer bonds may be left out.", "Every value leaves out spin–orbit coupling, which in r²SCAN+rVV10 narrows the host's gap by 0.10 eV (14%). It is strong in the 5d shell of Ir, so any level or spin that involves that shell is less sure.", "The host was relaxed with its symmetry kept. On a coarser k-mesh that both codes took, VASP's gap with the supercell's PAW files differs from our DFT code's in HSE06 by −0.013 eV (−1.3%), and in DD-RSH-CAM by −0.074 eV (−6.4%). The conduction-band bottom is set by our DFT code's gap, so depths below it from VASP's cells would change by as much against VASP's own.", "DD-RSH-CAM's share of exact exchange comes from the electronic permittivity in r²SCAN, and wasn't made self-consistent. Fitted to the screening in the random-phase approximation on r²SCAN's bands, its inverse range is 1.17 Å⁻¹.", "The search can still miss a lower structure. In 91 settled defects of a random sample, twelve further random starting structures at each charge that they held lowered the least energy at some Fermi level by over 0.1 eV in 11, in r²SCAN's first supercell. The median of those falls was 0.4 eV (17% of the gap), and the largest 1.9 eV. Counting unstable charges too, 27 of 424 states fell by over 0.1 eV. This record's values include no such further random structures.", "To scale any error here, 0.1 eV is 9.6% of this crystal's gap in HSE06. The tests and other runs of ours that the methods' notes cite mostly used earlier builds of the programs."], "on r²SCAN+rVV10": ["Aligned by the mean electrostatic potential, HSE06's valence-band top lies 0.17 eV below r²SCAN+rVV10's, and its conduction-band bottom 0.13 eV above r²SCAN+rVV10's, whose gap is 0.74 eV with the supercell's settings. Unless it is said below, a deep level stays put while those edges move, so its depth changes by that edge's shift.", "With r²SCAN+rVV10, VASP also relaxed the states that are stable or nearly so in a larger supercell, of 96 atoms whose images lie 14.6 Å apart, and corrected them likewise. That changed their energies by −0.34 eV at +2, −0.25 eV at +1, −0.22 eV at 0 and −0.23 eV at −1. In that cell they and the perfect crystal were last relaxed with four k-points in place of one, which by itself changed their energies by up to 0.04 eV. The results include those changes, while the structures and the relaxation that follows a capture are the first cell's. Any other charge takes the change of the nearest one that was repeated. Counting from the valence-band top, the first cell alone gave (+2/+1) at 0.14 eV; (+1/0) at 0.51 eV; (0/−1) at 1.01 eV. A still larger cell might move the formation energy by up to as much again, either way.", "At a charge of 0, with two unpaired electrons and 65% of the atoms' spin on one Ir, it has 4 As at 2.42 Å, where In had 4 As at 2.63 Å. At a charge of +1, with one unpaired electron and 61% of the atoms' spin on one Ir, it has 4 As at 2.40 Å, where In had 4 As at 2.63 Å. At a charge of +2, it has 4 As at 2.39 Å, where In had 4 As at 2.63 Å.", "These energies put the crystal 8 meV per atom above its competing phases of other formulas, which is within the functional's error, so it is taken as level with them, which narrows the chemical potentials' range or fixes them.", "At a charge of 0 the defect can capture a hole from the valence-band top, which frees 0.54 eV. The atoms then move, by 3.5 amu^½ Å in mass-weighted distance, and give 0.17 eV to phonons, so the emission peaks at 0.37 eV. Of that relaxation, 0.04 eV is the correction for the cell's size, mostly for the ions' polarisation beyond it. The motion and its forces are only those within the cell. By the forces that set off that motion, the phonons' mean energy is 21 meV, and so the Huang–Rhys factor is 7.9. That makes the band 0.14 eV wide at half its height in the cold, and 0.23 eV at 300 K. The two states' parabolas cross 0.21 eV up, which is the classical barrier to capture without light. Any error in HSE06's gap passes into these energies. Stiff modes rule the phonons' mean energy, so the Huang–Rhys factor is a lower bound. This isn't the light of a transition within Ir's own d or f shells, which wasn't calculated. In our tests of an earlier version of this method in GaN, emission peaks were 0.15 to 0.9 eV too low, or 4 to 26% of its gap.", "Where Ir has a partly filled d or f shell, its levels are less sure, since r²SCAN misplaces such a shell. The spin isn't settled, since in the first supercell, with no unpaired electrons the charge of 0 lies only about 0.07 eV higher than with two; and with three unpaired electrons the charge of −1 lies only about 0.01 eV higher than with one. That near the valence-band top, and at so high a charge, (+2/+1) may not lie in the gap at all, given the error of the correction for the cell's size.", "With the Fermi level at the valence-band top, the formation energy is 4.02 eV at a charge of +4, 7.67 eV at −3 and 9.95 eV at −4. By these runs those charges are never stable, and in a larger cell the defect may not keep them.", "At a charge of +3 and −2, where it isn't stable, the last carriers may be the band's own, which only so small a cell holds near the defect. The level (0/−1) lies inside r²SCAN's own conduction band, and would leave the gap if it moved with that edge to HSE06's. The level (0/−1) lies so near the conduction-band bottom that the charge −1 may not be stable.", "The chemical potentials rest on energies at 0 K in r²SCAN+rVV10, by our DFT code, of the elements, the host and any competing phases, each relaxed within its symmetry and searched for lower magnetic states in small cells. Those phases were picked from lists of known and predicted crystals by earlier calculations and learned potentials' estimates, so one may have been missed. Unmeasured cells that seem to be only the host with a little of the guest weren't counted."], "on HSE06": ["Our DFT code then relaxed the perfect cell and twelve of the defect's structures in HSE06, on the same lattice but without dispersion forces. The perfect cell's atoms hardly moved. The valence-band top and the gap of 1.04 eV are HSE06's by our DFT code for the crystal's own cell, whose atoms were relaxed likewise, but on a k-mesh and with its symmetry kept. That hardly changed the gap.", "At each structure's end our DFT code searched for a lower electronic state, with the net spin free. The atoms were held in that search, so it can miss a state that is lower only once they have moved. For the states that count it found none more than 0.03 eV lower.", "With r²SCAN+rVV10, VASP also relaxed the states that are stable or nearly so in a larger supercell, of 96 atoms whose images lie 14.6 Å apart, and corrected them likewise. That changed their energies by −0.34 eV at +2, −0.25 eV at +1, −0.22 eV at 0 and −0.23 eV at −1. In that cell they and the perfect crystal were last relaxed with four k-points in place of one, which by itself changed their energies by up to 0.04 eV. HSE06 wasn't run in that cell, and its energies at those charges are given the same changes. Any other charge takes the change of the nearest one that was repeated.", "As the Fermi level rises through the gap, the defect's charge goes from +2 to +1, then 0, then −1. (+2/+1) lies 0.16 eV above the valence-band top and 0.88 eV below the conduction-band bottom. (+1/0) lies 0.48 eV above the valence-band top and 0.56 eV below the conduction-band bottom. (0/−1) lies 0.95 eV above the valence-band top and 0.08 eV below the conduction-band bottom.", "Counting from the valence-band top, the study from r²SCAN+rVV10's energies, in the same gap, has (+2/+1) at 0.23 eV; (+1/0) at 0.54 eV; (0/−1) at 1.00 eV.", "At a charge of 0, with two unpaired electrons and 49% of the atoms' spin on one Ir, it has 4 As at 2.42 Å, where In had 4 As at 2.63 Å. At a charge of +1, with one unpaired electron and 46% of the atoms' spin on one Ir, it has 4 As at 2.40 Å, where In had 4 As at 2.63 Å. At a charge of +2, it has 4 As at 2.39 Å, where In had 4 As at 2.63 Å.", "The defect's own relaxation in HSE06 gained 0.01 eV at +4, 0.01 eV at +3, 0.00 eV at +2, 0.00 eV at +1, 0.00 eV at 0, 0.00 eV at −1, 0.01 eV at −2, 0.00 eV at −3 and 0.01 eV at −4.", "At a charge of +1 the defect can capture an electron from the conduction-band bottom, which frees 0.56 eV. The atoms then move, by 3.5 amu^½ Å in mass-weighted distance, and give 0.19 eV to phonons, so the emission peaks at 0.36 eV. Of that relaxation, 0.03 eV is the correction for the cell's size, mostly for the ions' polarisation beyond it. The motion and its forces are only those within the cell. By the forces that set off that motion, the phonons' mean energy is 22 meV, and so the Huang–Rhys factor is 8.7. That makes the band 0.15 eV wide at half its height in the cold, and 0.24 eV at 300 K. The two states' parabolas cross 0.17 eV up, which is the classical barrier to capture without light. Any error in HSE06's gap passes into these energies. Stiff modes rule the phonons' mean energy, so the Huang–Rhys factor is a lower bound. This isn't the light of a transition within Ir's own d or f shells, which wasn't calculated. This hybrid's light, as it's calculated here, wasn't checked against measurement.", "Where Ir has a partly filled d or f shell, its levels are less sure, since its starting structures and spins come from semilocal functionals, and a hybrid too can misplace such a shell. That near the valence-band top, and at so high a charge, (+2/+1) may not lie in the gap at all, given the error of the correction for the cell's size.", "The level (0/−1) lies so near the conduction-band bottom that the charge −1 may not be stable."], "on DD-RSH-CAM": ["Our DFT code then relaxed the perfect cell and twelve of the defect's structures in DD-RSH-CAM, on the same lattice but without dispersion forces. The perfect cell's atoms hardly moved. The valence-band top and the gap of 1.15 eV are DD-RSH-CAM's by our DFT code for the crystal's own cell, whose atoms were relaxed likewise, but on a k-mesh and with its symmetry kept. That hardly changed the gap. DD-RSH-CAM's share of exact exchange falls from 100% at short range to 9% at long range, which is the inverse of the crystal's electronic permittivity, and is half way between at 0.4 Å.", "At each structure's end our DFT code searched for a lower electronic state, with the net spin free. The atoms were held in that search, so it can miss a state that is lower only once they have moved. For the states that count it found none more than 0.03 eV lower.", "With r²SCAN+rVV10, VASP also relaxed the states that are stable or nearly so in a larger supercell, of 96 atoms whose images lie 14.6 Å apart, and corrected them likewise. That changed their energies by −0.34 eV at +2, −0.25 eV at +1, −0.22 eV at 0 and −0.23 eV at −1. In that cell they and the perfect crystal were last relaxed with four k-points in place of one, which by itself changed their energies by up to 0.04 eV. DD-RSH-CAM wasn't run in that cell, and its energies at those charges are given the same changes. Any other charge takes the change of the nearest one that was repeated.", "As the Fermi level rises through the gap, the defect's charge goes from +2 to +1, then 0, then −1. (+2/+1) lies 0.18 eV above the valence-band top and 0.98 eV below the conduction-band bottom. (+1/0) lies 0.47 eV above the valence-band top and 0.68 eV below the conduction-band bottom. (0/−1) lies 0.97 eV above the valence-band top and 0.19 eV below the conduction-band bottom.", "Counting from the valence-band top, the study from r²SCAN+rVV10's energies, in HSE06's gap of 1.0 eV, has (+2/+1) at 0.23 eV; (+1/0) at 0.54 eV; (0/−1) at 1.00 eV. That puts (+2/+1) 0.80 eV, (+1/0) 0.49 eV and (0/−1) 0.04 eV below HSE06's conduction-band bottom.", "At a charge of 0, with two unpaired electrons and 52% of the atoms' spin on one Ir, it has 4 As at 2.42 Å, where In had 4 As at 2.63 Å. At a charge of +1, with one unpaired electron and 48% of the atoms' spin on one Ir, it has 4 As at 2.39 Å, where In had 4 As at 2.63 Å. At a charge of −1, with one unpaired electron and 59% of the atoms' spin on one Ir, it has 4 As at 2.40 to 2.44 Å, where In had 4 As at 2.63 Å, and lies 0.3 Å off the site. At a charge of +2, it has 4 As at 2.37 Å, where In had 4 As at 2.63 Å.", "The defect's own relaxation in DD-RSH-CAM gained 0.01 eV at +4, 0.01 eV at +3, 0.01 eV at +2, 0.01 eV at +1, 0.00 eV at 0, 0.01 eV at −1, 0.01 eV at −2, 0.01 eV at −3 and 0.01 eV at −4.", "At a charge of +1 the defect can capture an electron from the conduction-band bottom, which frees 0.68 eV. The atoms then move, by 3.6 amu^½ Å in mass-weighted distance, and give 0.21 eV to phonons, so the emission peaks at 0.47 eV. Of that relaxation, 0.03 eV is the correction for the cell's size, mostly for the ions' polarisation beyond it. The motion and its forces are only those within the cell. By the forces that set off that motion, the phonons' mean energy is 22 meV, and so the Huang–Rhys factor is 9.4. That makes the band 0.16 eV wide at half its height in the cold, and 0.25 eV at 300 K. The two states' parabolas cross 0.26 eV up, which is the classical barrier to capture without light. Any error in DD-RSH-CAM's gap passes into these energies. Stiff modes rule the phonons' mean energy, so the Huang–Rhys factor is a lower bound. This isn't the light of a transition within Ir's own d or f shells, which wasn't calculated. This hybrid's light, as it's calculated here, wasn't checked against measurement.", "Where Ir has a partly filled d or f shell, its levels are less sure, since its starting structures and spins come from semilocal functionals, and a hybrid too can misplace such a shell. That near the valence-band top, and at so high a charge, (+2/+1) may not lie in the gap at all, given the error of the correction for the cell's size."]}, "run_times": ["HSE06 single point, with a search for lower states, in our DFT code, 2 runs (48 atoms): 197 to 290 s each on 8 vCPUs (AMD EPYC).", "HSE06 relaxation, with a search for lower states, in our DFT code, 13 runs (48 atoms): 168 to 1,401 s each on 8 vCPUs (AMD EPYC, Intel Xeon).", "HSE06 band edges of the host in our DFT code, 2 runs (8 atoms): 11 to 29 s each on 16 vCPUs (AMD EPYC, Intel Xeon).", "HSE06 relaxation of the host's own cell in our DFT code (8 atoms): 22 s on 8 vCPUs (Intel Xeon).", "DD-RSH-CAM single point, with a search for lower states, in our DFT code, 2 runs (48 atoms): 288 to 414 s each on 8 vCPUs (AMD EPYC, Intel Xeon).", "DD-RSH-CAM relaxation, with a search for lower states, in our DFT code, 13 runs (48 atoms): 293 to 2,595 s each on 8 vCPUs (AMD EPYC, Intel Xeon).", "DD-RSH-CAM band edges of the host in our DFT code, 2 runs (8 atoms): 16 to 19 s each on 16 vCPUs (AMD EPYC, Intel Xeon).", "DD-RSH-CAM relaxation of the host's own cell in our DFT code (8 atoms): 57 s on 8 vCPUs (Intel Xeon).", "HSE06 single point of a reference in our DFT code, 2 runs (1 atoms): 15 to 16 s each on 8 vCPUs (AMD EPYC).", "r²SCAN+rVV10 single point, with a search for lower states, in our DFT code, 5 runs (48 atoms): 104 to 249 s each on 8 vCPUs (AMD EPYC, Intel Xeon).", "r²SCAN+rVV10 single point of a reference in our DFT code, 2 runs (1 atoms): 4 to 10 s each on 8 vCPUs (AMD EPYC, Intel Xeon).", "G₀W₀ of the host in our DFT code (8 atoms): 11 s on 16 vCPUs (AMD EPYC).", "G₀W₀ of a doped supercell in our DFT code (48 atoms): 241 s on 16 vCPUs (Intel Xeon)."]}